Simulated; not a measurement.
{"material": "amorphous SiO₂/largely crystalline HfO₂ with an oxide layer of 75% Ce and 25% Sc", "family": "dipole layers between amorphous silica and largely crystalline hafnia", "design": {"dopant": "Ce", "codopant": "Sc", "share": 25}, "added_cations_1e14_per_cm2": {"Ce": 5.44, "Sc": 1.81}, "method": "Learned potentials made this structure. NEP89 quenched the two films, and PET-MAD relaxed them, and then, with every mass set to 25 u, melted the middle of the stack at 5000 K, held it at 3200 K for 4.5 ps, cooled it to 1400 K in 9 ps and then to 100 K, and relaxed it. r²SCAN at 500 eV (PAW, Γ point, dipole correction) then relaxed it for up to 12 steps, towards 0.12 eV/Å. Atoms tagged 0 stayed where the potentials put them, and those tagged 2 moved as one body. The undoped stacks' and crystalline oxides' values were calculated beforehand in the DFT code, with the same PAW files. A threshold shift is the vacuum step of a blank, which is the same stack with a layer of HfO₂, less this stack's.", "check_against_measurements": "This method missed its check: for six elements, differences between mean shifts were 0.32 V off, where 0.25 was allowed and predicting no change gives 0.44. That supports a large change's direction, and not its size. The other quantities are unchecked. No measured shift was compared for Ce. Measured with Sc alone, in other stacks: −0.05 V for a whole film of its oxide, with fixed charge taken out (Adachi et al., ECS Transactions 11(4), 157, 2007).", "limits": "There is no silicon channel, gate metal or fixed charge, and the layer was put at the interface by hand. The potentials have no explicit long-range electrostatics. PET-MAD's energies favour large dipoles more than r²SCAN's do, so it probably exaggerates differences between layers. The slab's free faces can set its gap. The melt's height is fixed by an assumed volume for each oxide, which the added thickness mostly repeats.", "note": "This is one small glass. Its step scatters from glass to glass by 0.6 to 1.2 V, depending on the layer, so only the mean of many is a prediction. A state's shares are as the DFT code divides it among the atoms, and another division would give other shares.", "zero_of_the_shifts": "The blank only adds HfO₂ to HfO₂, which should shift nothing, yet its vacuum step lies 0.26 ± 0.05 V from that of the stack with no layer, for an unknown cause. So the zero of these shifts is unsure by about that much, and those from the blank were mostly more negative than the measured ones.", "threshold_shift_of_all_cells_V": {"mean": -0.376, "standard_error": 0.057, "cells": 125, "mean_from_the_stack_with_no_layer": -0.111}, "r2SCAN": {"vacuum_step_hafnia_less_silica_eV": -1.637, "slab_gap_eV": 1.445, "highest_filled_state_shares": {"O": 0.9, "Si": 0.01, "Hf": 0.01, "Ce": 0.08, "Sc": 0.0}, "lowest_empty_state_shares": {"O": 0.03, "Si": 0.0, "Hf": 0.0, "Ce": 0.97, "Sc": 0.0}, "threshold_shift_V": -0.007, "largest_force_left_eV_per_angstrom": 0.179, "dopants": {"Ce": {"effective_coordination_number": 4.66, "oxygen_bond_angstrom": 2.196, "share_of_its_oxygens_on_Si": 0.44, "share_of_its_oxygens_on_Hf": 0.56}, "Sc": {"effective_coordination_number": 5.73, "oxygen_bond_angstrom": 2.15, "share_of_its_oxygens_on_Si": 0.0, "share_of_its_oxygens_on_Hf": 1.0}}, "Si_O_Si_bridges": 41, "oxygens_on_one_Si": 14, "O_O_bonds": 0}, "structure_from_the_learned_potentials": {"cell_angstrom": [10.5, 10.5, 29.0], "elements": "O Si Si O O Si Si O O Si O O Si O O O O O Si O O O O O O O O O Si O O Si O O O Si Si O O O Si O O O Si O O Si O O Si Si Si O Si O O O O Si O O Si Si Si O Si Si O O O O O O Hf O Hf Hf O O O O Hf Hf O Hf O O O O O O Hf Hf O O Hf Hf O O Hf O O Hf Hf O O O O Hf Hf O O Hf O O Hf O O O O O Hf O O Hf O Hf O Hf O O O O Hf O O O Hf O O O O Hf Ce Sc Ce O O O O Ce O O Sc O O O Ce O Ce O O O Ce O O", "tags": "01110100000101101000111101010101000000001111011110100011100101011101100111221122212122111222121122112212222111121121112212121211122222121122112111111111111111111111111", "positions_angstrom": [[0.079, 10.281, 7.528], [3.787, 3.362, 15.016], [7.129, 5.642, 10.786], [0.822, 3.936, 9.707], [1.404, 2.57, 7.324], [6.519, 3.248, 8.992], [5.028, 10.358, 6.893], [2.867, 2.865, 5.214], [10.083, 4.404, 7.548], [9.795, 4.608, 5.937], [2.537, 8.238, 8.297], [7.533, 2.378, 9.933], [1.362, 2.436, 5.703], [1.304, 0.493, 11.745], [4.187, 9.856, 11.075], [9.0, 10.304, 5.369], [7.883, 7.097, 10.598], [5.268, 10.115, 8.472], [1.043, 3.939, 8.124], [8.203, 4.44, 5.585], [8.832, 9.243, 9.366], [8.044, 0.142, 15.992], [2.602, 1.366, 9.71], [1.062, 9.496, 9.704], [4.459, 1.349, 6.589], [0.174, 9.975, 14.308], [0.972, 0.906, 5.313], [4.978, 7.795, 9.674], [0.024, 10.211, 5.891], [0.388, 3.017, 12.028], [4.045, 9.175, 6.36], [3.807, 2.302, 10.424], [6.815, 3.069, 7.368], [0.403, 8.743, 5.37], [2.076, 5.134, 7.729], [9.358, 0.05, 8.581], [3.682, 5.298, 7.951], [0.218, 3.483, 5.176], [10.279, 6.094, 5.487], [7.656, 1.917, 5.25], [4.417, 6.593, 10.592], [3.208, 7.081, 11.59], [2.438, 3.361, 14.123], [2.939, 3.518, 11.084], [0.621, 7.326, 6.11], [3.879, 5.486, 9.536], [4.633, 1.825, 11.723], [5.196, 9.379, 9.938], [6.65, 9.537, 10.669], [2.228, 7.192, 5.899], [1.578, 6.927, 11.681], [4.264, 2.882, 6.06], [7.805, 0.562, 6.114], [8.265, 0.832, 7.659], [1.234, 0.529, 10.155], [4.992, 2.74, 9.39], [6.778, 4.834, 9.38], [6.435, 10.212, 6.11], [4.238, 3.925, 7.318], [0.501, 8.397, 14.471], [4.31, 6.599, 7.198], [7.997, 4.623, 11.705], [3.308, 7.849, 6.908], [1.403, 3.962, 11.222], [1.077, 8.077, 8.938], [10.187, 1.064, 9.668], [7.058, 3.302, 5.798], [8.058, 8.723, 10.744], [0.904, 7.089, 10.221], [5.545, 3.432, 5.181], [0.199, 7.421, 7.694], [4.525, 4.836, 14.851], [7.011, 3.668, 16.14], [1.754, 7.951, 15.382], [4.296, 3.642, 22.298], [0.414, 3.645, 23.773], [6.167, 8.791, 19.739], [6.563, 1.689, 15.708], [5.712, 5.397, 21.815], [3.182, 5.392, 22.01], [2.856, 0.141, 23.821], [3.22, 3.503, 16.548], [6.96, 1.891, 23.399], [0.453, 5.243, 19.582], [8.433, 5.392, 22.01], [6.961, 8.89, 23.399], [3.056, 0.284, 13.894], [1.654, 0.439, 19.331], [7.169, 7.126, 20.089], [8.105, 7.14, 23.822], [5.665, 3.645, 23.77], [5.709, 1.895, 21.813], [6.16, 5.429, 19.756], [1.711, 8.889, 23.4], [4.881, 2.253, 14.701], [7.058, 1.2, 13.709], [1.711, 5.391, 23.401], [4.298, 7.142, 22.3], [0.648, 5.433, 15.559], [10.297, 7.15, 19.999], [1.711, 1.891, 23.399], [0.415, 0.145, 23.772], [9.587, 1.88, 18.084], [9.548, 3.642, 22.299], [9.547, 7.143, 22.299], [0.414, 7.146, 23.775], [0.46, 1.896, 21.815], [9.532, 7.942, 15.054], [2.26, 8.562, 18.69], [5.902, 5.39, 16.322], [3.597, 7.142, 18.287], [3.183, 8.891, 22.01], [4.82, 5.233, 18.136], [0.286, 1.89, 19.688], [8.106, 0.14, 23.821], [4.348, 7.015, 16.384], [8.485, 10.127, 13.943], [4.559, 3.69, 20.201], [2.856, 7.139, 23.823], [3.182, 1.894, 22.009], [7.298, 5.537, 17.964], [8.432, 8.892, 22.01], [3.359, 3.739, 18.512], [2.857, 3.641, 23.824], [2.24, 5.673, 18.647], [9.546, 0.143, 22.297], [4.796, 8.897, 18.212], [8.422, 0.126, 18.099], [9.712, 0.109, 20.14], [4.296, 0.142, 22.298], [5.664, 0.146, 23.771], [0.462, 5.396, 21.816], [8.433, 1.893, 22.009], [5.664, 7.145, 23.774], [0.533, 9.043, 19.59], [0.461, 8.895, 21.815], [4.584, 0.08, 20.219], [7.366, 8.751, 17.881], [6.961, 5.391, 23.4], [5.711, 8.895, 21.816], [1.633, 3.364, 19.404], [9.731, 3.666, 20.195], [8.107, 3.641, 23.823], [5.865, 1.848, 19.641], [8.934, 7.098, 17.107], [8.248, 3.631, 18.051], [8.653, 2.562, 11.733], [6.999, 1.738, 17.83], [9.803, 5.172, 17.973], [4.238, 1.864, 18.406], [7.096, 6.864, 15.778], [4.924, 0.227, 13.002], [4.583, 7.072, 20.085], [5.655, 5.983, 11.44], [3.455, 10.468, 18.616], [9.454, 1.399, 13.345], [5.222, 0.223, 16.189], [1.357, 5.359, 12.064], [5.891, 8.796, 16.048], [7.106, 0.113, 19.724], [2.235, 5.874, 14.794], [0.974, 7.681, 12.99], [9.916, 9.119, 17.945], [7.054, 3.572, 19.686], [1.264, 1.381, 13.582], [8.729, 9.237, 12.116], [6.534, 9.195, 14.049]]}, "structure_after_r2SCAN": {"cell_angstrom": [10.5, 10.5, 29.0], "elements": "O Si Si O O Si Si O O Si O O Si O O O O O Si O O O O O O O O O Si O O Si O O O Si Si O O O Si O O O Si O O Si O O Si Si Si O Si O O O O Si O O Si Si Si O Si Si O O O O O O Hf O Hf Hf O O O O Hf Hf O Hf O O O O O O Hf Hf O O Hf Hf O O Hf O O Hf Hf O O O O Hf Hf O O Hf O O Hf O O O O O Hf O O Hf O Hf O Hf O O O O Hf O O O Hf O O O O Hf Ce Sc Ce O O O O Ce O O Sc O O O Ce O Ce O O O Ce O O", "tags": "01110100000101101000111101010101000000001111011110100011100101011101100111221122212122111222121122112212222111121121112212121211122222121122112111111111111111111111111", "positions_angstrom": [[0.079, 10.281, 7.528], [3.939, 2.892, 14.654], [7.173, 5.53, 10.712], [0.832, 3.847, 9.716], [1.404, 2.57, 7.324], [6.486, 3.142, 8.972], [5.028, 10.358, 6.893], [2.867, 2.865, 5.214], [10.083, 4.404, 7.548], [9.795, 4.608, 5.937], [2.537, 8.238, 8.297], [7.536, 2.283, 9.885], [1.362, 2.436, 5.703], [1.279, 0.379, 11.73], [4.116, 9.633, 10.959], [9.0, 10.304, 5.369], [7.902, 6.956, 10.362], [5.268, 10.115, 8.472], [1.043, 3.939, 8.124], [8.203, 4.44, 5.585], [8.756, 9.201, 9.216], [8.038, -0.611, 15.713], [2.594, 1.176, 9.671], [0.941, 9.356, 9.742], [4.459, 1.349, 6.589], [0.098, 9.629, 14.237], [0.972, 0.906, 5.313], [5.038, 7.671, 9.576], [0.024, 10.211, 5.891], [0.433, 2.907, 12.047], [4.045, 9.175, 6.36], [3.821, 2.084, 10.403], [6.815, 3.069, 7.368], [0.403, 8.743, 5.37], [2.076, 5.134, 7.729], [9.358, 0.05, 8.581], [3.682, 5.298, 7.951], [0.218, 3.483, 5.176], [10.279, 6.094, 5.487], [7.656, 1.917, 5.25], [4.502, 6.501, 10.556], [3.313, 6.973, 11.577], [2.557, 3.014, 13.83], [2.988, 3.341, 11.013], [0.621, 7.326, 6.11], [3.906, 5.396, 9.538], [4.59, 1.531, 11.706], [5.206, 9.255, 9.857], [6.634, 9.391, 10.642], [2.228, 7.192, 5.899], [1.689, 6.768, 11.573], [4.264, 2.882, 6.06], [7.805, 0.562, 6.114], [8.265, 0.832, 7.659], [1.223, 0.387, 10.149], [4.991, 2.564, 9.366], [6.722, 4.717, 9.359], [6.435, 10.212, 6.11], [4.238, 3.925, 7.318], [0.566, 8.061, 14.215], [4.31, 6.599, 7.198], [8.082, 4.526, 11.602], [3.308, 7.849, 6.908], [1.476, 3.812, 11.215], [1.098, 7.979, 8.932], [10.179, 1.002, 9.702], [7.058, 3.302, 5.798], [8.048, 8.566, 10.556], [1.064, 6.858, 10.094], [5.545, 3.432, 5.181], [0.199, 7.421, 7.694], [4.914, 4.153, 14.354], [7.174, 2.844, 15.799], [1.892, 7.544, 15.002], [4.771, 2.809, 21.842], [0.89, 2.812, 23.317], [6.671, 7.952, 19.318], [6.48, 0.934, 15.663], [6.187, 4.564, 21.36], [3.657, 4.559, 21.554], [3.331, -0.692, 23.365], [3.38, 3.236, 16.166], [7.435, 1.058, 22.943], [0.88, 4.417, 19.162], [8.908, 4.56, 21.555], [7.436, 8.058, 22.943], [2.869, -0.059, 13.847], [2.13, -0.313, 18.634], [7.69, 6.303, 19.66], [8.58, 6.308, 23.366], [6.14, 2.812, 23.315], [6.184, 1.062, 21.357], [6.654, 4.645, 19.324], [2.186, 8.057, 22.944], [4.777, 1.548, 14.677], [6.928, 0.651, 13.674], [2.186, 4.558, 22.945], [4.773, 6.309, 21.844], [0.684, 5.152, 15.344], [10.772, 6.348, 19.522], [2.186, 1.058, 22.943], [0.89, -0.688, 23.316], [10.037, 1.038, 17.602], [10.023, 2.809, 21.843], [10.022, 6.311, 21.843], [0.889, 6.314, 23.319], [0.935, 1.063, 21.359], [9.672, 7.392, 14.759], [2.739, 7.792, 18.229], [6.228, 4.586, 15.886], [4.041, 6.348, 17.952], [3.658, 8.058, 21.555], [5.263, 4.486, 17.746], [0.772, 1.046, 19.2], [8.581, -0.692, 23.365], [4.524, 6.24, 15.964], [8.475, 9.788, 13.66], [5.001, 2.838, 19.763], [3.331, 6.306, 23.367], [3.657, 1.061, 21.554], [7.755, 4.72, 17.508], [8.908, 8.06, 21.555], [3.786, 2.995, 18.119], [3.332, 2.808, 23.368], [2.656, 4.92, 18.29], [10.022, -0.69, 21.842], [5.301, 8.002, 17.819], [8.834, -0.706, 17.688], [10.214, -0.706, 19.69], [4.771, -0.69, 21.842], [6.139, -0.687, 23.315], [0.937, 4.564, 21.36], [8.908, 1.06, 21.553], [6.139, 6.312, 23.318], [0.998, 8.239, 19.094], [0.936, 8.062, 21.359], [5.0, -0.632, 19.672], [7.825, 7.897, 17.452], [7.436, 4.558, 22.944], [6.186, 8.062, 21.36], [2.088, 2.575, 19.009], [10.159, 2.805, 19.725], [8.582, 2.808, 23.367], [6.267, 1.068, 19.233], [9.359, 6.235, 16.631], [8.717, 2.808, 17.741], [8.799, 2.475, 11.567], [7.444, 0.975, 17.546], [10.234, 4.293, 17.574], [4.783, 1.228, 17.752], [7.397, 6.049, 15.34], [4.804, -0.18, 12.928], [5.081, 6.25, 19.704], [5.739, 5.924, 11.425], [3.989, 9.684, 17.915], [9.348, 1.137, 13.149], [5.17, -0.69, 15.993], [1.51, 5.218, 12.051], [6.275, 7.986, 15.658], [7.582, -0.725, 19.32], [2.454, 5.437, 14.765], [0.937, 7.669, 12.652], [10.347, 8.312, 17.491], [7.506, 2.794, 19.334], [1.178, 1.105, 13.626], [8.847, 8.977, 11.875], [6.612, 8.637, 13.703]]}, "run_times": ["melt and quench of 2 cells with the learned potential PET-MAD, 64 runs (167 atoms): 2,553 to 7,236 s each on 4 vCPUs (AMD EPYC, Intel Xeon).", "r²SCAN relaxation, 128 runs (167 atoms): 514 to 8,829 s each on 16 vCPUs (AMD EPYC, Intel Xeon).", "HSE06 single point, 4 runs (167 atoms): 463 to 1,348 s each on 16 vCPUs (AMD EPYC, Intel Xeon)."]}